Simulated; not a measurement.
{"formula": "Cu2Al", "space_group": "P-3m1", "property": "electric field gradients and quadrupole couplings", "method": {"name": "r²SCAN", "program": "dft", "known_error": "In our tests on 74 crystals, 83 quadrupole couplings of various elements lay typically 10% from the measured ones, and within 25% four times in five, though small ones can be far off."}, "notes": ["The gradients are for atoms at rest. Vzz is the tensor's principal value of largest size. A coupling is the size of eQVzz/h, for the isotope's tabulated quadrupole moment Q (Stone, IAEA, INDC(NDS)-0833, 2021). A site's number counts its element's sites in the structure's order."], "caution": "Some of these results are doubtful; see the notes after them.", "values": {"sites": {"Cu1": {"Vzz_1e21_V_per_m2": -0.43, "asymmetry": 0.01, "Vzz_axis": "along c (towards a neighbouring Cu)", "isotope": "63Cu", "quadrupole_coupling_size_MHz": 2.27, "highest_NQR_line_MHz": 1.14}, "Cu2": {"Vzz_1e21_V_per_m2": -3.14, "asymmetry": 0.0, "Vzz_axis": "along c (towards a neighbouring Cu)", "isotope": "63Cu", "quadrupole_coupling_size_MHz": 16.7, "highest_NQR_line_MHz": 8.34}, "Cu3": {"Vzz_1e21_V_per_m2": 1.29, "asymmetry": 0.01, "Vzz_axis": "along c (towards a neighbouring Al)", "isotope": "63Cu", "quadrupole_coupling_size_MHz": 6.84, "highest_NQR_line_MHz": 3.42}, "Al": {"Vzz_1e21_V_per_m2": 0.25, "asymmetry": 0.02, "isotope": "27Al", "quadrupole_coupling_size_MHz": 0.872, "highest_NQR_line_MHz": 0.262}}}, "structure": {"cell": {"a": 4.111, "c": 5.055}, "sites": [["Cu", "1a", 0, 0, 0], ["Cu", "1b", 0, 0, 0.5], ["Cu", "2d", "1/3", "2/3", 0.1772], ["Al", "2d", "1/3", "2/3", 0.6827]], "relaxed_in": "r²SCAN", "starting_structure": "a calculated one from the Alexandria database"}, "ground_state": {"method": "r²SCAN", "program": "dft", "energy_above_hull_meV_per_atom": 18, "magnetic_order": "none"}, "notes_on_the_results": {"notes": ["At Cu1, a coarser mesh of k-points changes the gradient by 11%.", "By Löwdin's projections, Cu1's d orbitals hold 9.76 electrons, and dxy + dx²−y² − (dxz + dyz)/2 − dz² is 0.00, with z along the axis of Vzz; Cu2's d orbitals hold 9.73 electrons, and dxy + dx²−y² − (dxz + dyz)/2 − dz² is −0.03, with z along the axis of Vzz; Cu3's d orbitals hold 9.74 electrons, and dxy + dx²−y² − (dxz + dyz)/2 − dz² is +0.01, with z along the axis of Vzz. These counts move charge from anions to cations, so they compare only between sites with like neighbours, and to about 0.03 electron. A positive imbalance makes Vzz more positive, but uneven p orbitals, which aren't counted, often outweigh it.", "At Al, a coarser mesh of k-points may change the gradient by up to a quarter, or by 0.04 × 10²¹ V/m² where it is small.", "The remaining notes are on the crystal's structure and ground state.", "The crystal's relaxation began in space group C2/m with 6 atoms in the primitive cell, and ended within 0.03 Å of the higher symmetry of space group P-3m1.", "Another structure of this formula, one built by analogy with a form of Ag₂Al, in space group Cmcm, lies 10 meV per atom below the crystal."]}, "run_times": {"this_property": ["r²SCAN single point with electric field gradients, 2 runs (6 atoms): 22 s (2,592 k-points) and 28 s (5,200 k-points) on 16 vCPUs (Intel Xeon).", "r²SCAN single point (6 atoms, 1,152 k-points): 40 s on 4 vCPUs (Intel Xeon).", "Together these used 16 vCPU-minutes."]}}